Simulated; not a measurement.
{"formula": "TiTa(PO4)3", "space_group": "R3c", "property": "lattice thermal conductivity", "of": {"temperature_K": 600}, "method": {"name": "the phonons' Boltzmann equation with three-phonon, four-phonon and isotope scattering, and wave-like tunnelling between branches, on forces from r²SCAN", "program": "The DFT code, phono3py 4.13 and FourPhonon 1.3, with our own scripts for the force constants", "known_error": "In our tests near 300 K, some in PBEsol, crystals that were too anharmonic for this method or had imaginary modes came out at 0.3 to 4 times the measured value."}, "notes": ["The crystal is taken as perfectly ordered, and any mixing of its elements on one kind of site, as in a solid solution, would usually lower the conductivity, and greatly if their masses differ widely.", "An element's sites are numbered in the order in which the structure lists them.", "Wavevectors q are in the reciprocal axes of the conventional cell.", "The values leave out spin–orbit coupling.", "The remaining notes are on the crystal's structure and ground state.", "In a wide-gap oxide of Ti, V, Nb, Ta, Mo or W, the gap in r²SCAN is typically 0 to 15% below the measured edge of absorption, by our tests."], "caution": "Some of these results are doubtful; see the notes after them.", "values": {"conductivity_W_per_m_K": null}, "structure": {"cell": {"a": 8.615, "c": 22.071}, "sites": [["Ti", "6a", 0, 0, 0.002], ["Ta", "6a", 0, 0, 0.2195], ["P", "18b", 0.0071, 0.2853, 0.1095], ["O", "18b", 0.0341, 0.1984, 0.054], ["O", "18b", 0.0286, 0.2011, 0.7679], ["O", "18b", 0.1656, 0.4698, 0.8327], ["O", "18b", 0.1692, 0.4693, 0.1195]], "relaxed_in": "r²SCAN", "starting_structure": "a calculated one from the Materials Project"}, "ground_state": {"method": "r²SCAN", "program": "dft", "energy_above_hull_meV_per_atom": 0, "magnetic_order": "none"}, "notes_on_the_results": {"notes": ["The conductivity isn't settled, since the calculation gives its phonons a mean width of 14.4% of their frequencies, which is too wide for the method, whose limit is 8%. That width may be the method's error, since the crystal has stiff bonds, with phonons up to 1273 cm⁻¹, and where such bonds swing, as in a molecular ion, this method can overstate four-phonon scattering. Without four-phonon scattering, whose calculated rates are unsure once they are so high, the mean width would be 6.1%. The fitted force constants give no imaginary phonon.", "The solution itself came to 1.23 W/(m K), as a mean over directions. That and the figures below may be far off, and count as no values. In our tests, crystals that were too anharmonic mostly came out at 0.4 to 0.9 times their measured conductivities, but CuI at 4 times. The force constants were fitted to the forces in 48 randomly displaced supercells, with Born charges found by perturbation theory with r²SCAN.", "By direction, the solution came to 1.28 W/(m K) in the plane of a and b, and 1.14 along c.", "The heat capacity is 2.55 MJ/(m³ K). In displacements as large as classical thermal motion's, the cubic forces are 19% of the harmonic ones. The strongest bonds set that figure, which says little of a loosely held atom. Over all the modes, most of which carry little heat, the phonons' widths are on average 14.4% of their frequencies, and would be 6.1% without four-phonon scattering. Four-phonon collisions make 42% of the scattering of those that carry the heat.", "Half of the heat is carried by phonons below 130 cm⁻¹, and nine tenths below 422, in a spectrum that reaches 1273 and whose widest gap runs from 661 to 948. Half is carried by free paths of over 0.45 nm, in modes that hold 5.1% of the heat capacity. Half is carried by phonons that are faster than 1.9 km/s, and half by those that live longer than 0.27 ps. These medians follow whichever modes still carry the heat, so more scattering can raise them.", "By frequency, in steps of 100 cm⁻¹ from zero, the shares of the heat are 42, 26, 12, 8, 5 and 3%, with 3% above 600. By branch, counted from the lowest at each wavevector, the first 6 carry 15, 8, 3, 2, 2 and 9%, and the other 96 together 60%.", "These are the 8 modes with the largest shares of the heat on this mesh of 225 wavevectors, each with its number of equivalent wavevectors, its frequency, speed and lifetime, and their joint share: branch 1 at q = (0, 1/5, 1/3), ×6, 32 cm⁻¹, 4.0 km/s, 2.2 ps, 6.1%; branch 6 at q = (1/5, 0, 0), ×6, 69 cm⁻¹, 6.2 km/s, 0.38 ps, 3.5%; branch 1 at q = (1/5, 0, 0), ×6, 35 cm⁻¹, 3.5 km/s, 1.2 ps, 3.2%; branch 2 at q = (0, 1/5, 1/3), ×6, 37 cm⁻¹, 3.2 km/s, 1.4 ps, 2.7%; branch 2 at q = (1/5, 0, 0), ×6, 36 cm⁻¹, 3.9 km/s, 0.74 ps, 2.5%; branch 1 at q = (1/5, 0, 1/3), ×6, 35 cm⁻¹, 3.8 km/s, 0.54 ps, 1.4%; branch 6 at q = (1/5, 0, 1/3), ×6, 67 cm⁻¹, 4.0 km/s, 0.45 ps, 1.3%; branch 6 at q = (0, 1/5, 1/3), ×6, 76 cm⁻¹, 5.4 km/s, 0.18 ps, 1.0%. The modes nearest Γ also stand for the longer waves that the mesh misses, so their shares, and those of the lowest frequencies, depend on the mesh. The four-phonon rates are sampled at random, so the lifetime and share of a mode that is scattered mostly that way can be far off.", "It would be 26% higher without four-phonon scattering, the same with one isotope of each element, and the same by relaxation times. Tunnelling between modes gives 82% of it, or 1.0 W/(m K), which is left out of the shares of the heat above. In grains of 100 nm, whose walls scatter every phonon, it is 1.23 W/(m K), or 100% as much. That includes 1.0 W/(m K) of tunnelling, which was calculated again with the walls' scattering added to the modes' widths. Of the heat in those grains, tunnelling aside, half is carried below 131 cm⁻¹ and nine tenths below 424, and the lowest three branches carry 26%. With tunnelling, the conductivity within such a grain is 1.28 W/(m K) along a, 1.28 along b and 1.14 along c. Tunnelling isn't calculated again for the mean values without four-phonon scattering and with one isotope of each element, but is held at 1.0 W/(m K).", "By the fitted force constants, the lowest optical mode at Γ is 38 cm⁻¹, moving the atoms mostly perpendicular to c, with 98% of its kinetic energy on O (33% on O4 and 30% on O2); and the lowest mode of the waves that double the cell, at q = (1/2, 0, 1/2), is 23 cm⁻¹, with 72% of its kinetic energy on O (19% on O1 and 19% on O3), 15% on P and 10% on Ta. Under 40 cm⁻¹ the fit can be off by tens of cm⁻¹, and can hide a weak instability. A mode can be low because its atoms are heavy, so these shares needn't show which atom is held most loosely.", "At 600 K its phonons are strongly damped. Heat then also shifts their frequencies, which is left out, and can change the value by a third or more. The widths and the four-phonon share may be too high, and the conductivity too low, since the crystal has stiff bonds, with phonons up to 1273 cm⁻¹, and where such bonds swing, as in a molecular ion, this method can overstate four-phonon scattering.", "A separate calculation of its harmonic spectrum, by frozen waves, found no imaginary mode at its own wavevectors."]}, "run_times": {"this_property": ["Drawing of randomly displaced supercells: 3 s on 4 vCPUs (AMD EPYC).", "r²SCAN single point, 52 runs: from 6 s (102 atoms, 2 k-points) to 44 s (136 atoms, 2×2×2 k-mesh) on 16 vCPUs (AMD EPYC), summing to 17 min.", "r²SCAN DFPT permittivity and Born charges with their ground state (34 atoms, 25 k-points, further k-points of its own for the field's response): 25 s on 16 vCPUs (AMD EPYC).", "phono3py and FourPhonon, phonon Boltzmann transport with three-phonon scattering and randomly sampled four-phonon processes, after a fit of force constants to given forces (34 atoms, 225 three-phonon q-points): 7.4 min on 16 vCPUs (AMD EPYC).", "Together these used 6.7 vCPU-hours."]}}